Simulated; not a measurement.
{"formula": "SrY4Se6", "space_group": "Cmcm", "property": "plasma frequency and Fermi velocity", "method": {"name": "r²SCAN+rVV10", "program": "The DFT code and BoltzTraP2 26.3.1", "known_error": "In our tests on 28 metals, its plasma frequencies missed the measured ones by 13% in the median and were mostly too high, most of all in the magnets Fe and FeSn, at 1.7 and 2.6 times the measured."}, "notes": ["BoltzTraP2 interpolated the bands from 1284 irreducible k-points. The sums over the Fermi surface are at 300 K, without spin–orbit coupling. The plasma frequency is Drude's, unscreened. All electrons are taken to have one mean free path λ, which isn't calculated. Correlations that make electrons heavier are left out."], "values": {"plasma_frequency_eV": 2.64, "rms_fermi_velocity_1e5_m_per_s": 4.85, "resistivity_times_mean_free_path_1e-16_ohm_m2": 36.3, "lowest_plasma_frequency_eV": 0.57, "highest_plasma_frequency_eV": 3.23, "resistivity_times_mean_free_path_along_best_axis_1e-16_ohm_m2": 24.7, "resistivity_times_mean_free_path_along_worst_axis_1e-16_ohm_m2": 437}, "structure": {"cell": {"a": 4.084, "b": 13.414, "c": 20.907}, "sites": [["Sr", "4c", 0, 0.1595, 0.25], ["Y", "8f", 0, 0.0926, 0.6281], ["Y", "8f", 0, 0.3614, 0.5394], ["Se", "4a", 0, 0, 0], ["Se", "4c", 0, 0.8263, 0.25], ["Se", "8f", 0, 0.2696, 0.0873], ["Se", "8f", 0, 0.4549, 0.661]], "relaxed_in": "r²SCAN+rVV10", "starting_structure": "a calculated one from the Alexandria database"}, "ground_state": {"method": "r²SCAN+rVV10", "program": "dft", "energy_above_hull_meV_per_atom": 25, "magnetic_order": "none"}, "notes_on_the_results": {"notes": ["The plasma frequency is 3.23 eV along a, 3.18 along b and 0.57 along c, with a root mean square of 2.64. On their own k-mesh, these sums have 0.30 states per eV and atom at the Fermi level.", "The resistivity times λ is 24.7 × 10⁻¹⁶ Ω m² along b, 25.1 along a and 437 along c, with a harmonic mean of 36.3."]}, "run_times": {"this_property": ["r²SCAN+rVV10 single point with band energies, 10 runs (22 atoms, 80 k-points): from 37 s (bands at 90 k-points) to 5.2 min (bands at 642 k-points) on 16 vCPUs, summing to 18 min.", "BoltzTraP2, band interpolation and Boltzmann transport, 5 runs (22 atoms, 6 bands): from 3 s (44 irreducible k-points) to 9 s (1,284 irreducible k-points) on 4 vCPUs (AMD EPYC), summing to 22 s.", "Together these used 4.8 vCPU-hours."]}}